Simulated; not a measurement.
{"subject": "A step of wet etching: the Ge–O bond of Ge(OGeH₃)(OH)₂–OGeH₃, attacked in water by H₃O⁺ (hydrolysis), with 3 further water molecules", "context": "The cluster is a free molecule that stands for one site of GeO₂, with no lattice to hold it. The etchant is met in acid baths. Clusters and etchants are crossed systematically, so this needn't be a workable etch, and one step's rate isn't a film's etch rate.", "cluster_smiles": "[OH][Ge:1]([OH])([O][GeH3])[O:2][GeH3]", "etchant_smiles": "[OH3+:3]", "numbered_atoms": "1 is the centre, 2 leaves it, and 3 or an atom like it attacks. Protons on N, O, S and halogens are free to move, so the names are of the starting forms.", "total_charge": 1, "method": {"search": "A learned potential (OrbMol-v2), with a correction for the solvent that we fitted to DFT, searched at random for the complexes, intermediates and saddles, with protons passing directly or by way of the other molecules. It kept only paths on which the named etchant breaks the named bond, though a water may bind the centre too, and which leave the cluster's other bonds whole. So an attack by another of the molecules, on another bond or on a capping group may be faster. Most of that search ran on a quicker network that we taught to copy the potential, which then refined the lowest. All structures are closed shells, so no path by way of radicals, or of the solid's own electrons and holes, was searched.", "structures_and_vibrations": "B3LYP-D4 in PySCF, in a C-PCM continuum of water with SMD's radii (but at least 2 Å for metals), then converged the lowest candidates, followed each saddle downhill to both its ends by relaxations in short steps, and gave the vibrations, by differences of its forces. Its basis is def2-SVP on H to F, and def2-TZVP on heavier atoms without the main groups' f functions, with diffuse functions on N, chalcogens and halogens. Every structure, vibration and energy here is from DFT or beyond. ", "energies": "Final energies are single points by PySCF, in the def2-TZVPD basis with density fitting, in SMD's continuum of water at 25 °C, with SMD18's radii for Br and I and at least 2 Å for each metal. Elements past Kr have def2's scalar-relativistic core potentials, and there is no other relativity, no spin–orbit coupling and no counterpoise correction. The second continuum is C-PCM, with 1.2 times the van der Waals radii (1.32 Å for H, and at least 2.4 Å for metals) and no surface tensions. The values in a vacuum are on the same structures. There most ions with two or more negative charges don't bind their last electrons, which only the basis holds in. CCSD(T) is a composite estimate of its basis limit in a vacuum, with ωB97M-V's solvation energy added: Hartree–Fock in quadruple zeta, MP2's correlation extrapolated from triple and quadruple zeta (both by PySCF), and Psi4's DLPNO-CCSD(T) less its local MP2 in triple zeta, with its normal cut-offs, but for a tight one on pairs and looser ones on triples. The bases are jun-cc-pV(n+d)Z for H, B to F and Al to Cl, cc-pwCVnZ for the d block, and aug-cc-pwCVnZ less its highest diffuse shell for the heavier p block, with core potentials from Cu on. The d block's outer cores and the heavier p block's d shells are correlated, and other cores are frozen. On 14 small reactions of ours, the local approximation was 0.014 eV (0.6% of their mean size) from canonical CCSD(T) on average, and at most 0.04 eV (3%), and bound every complex a little too weakly.", "charges_and_bond_orders": "Charges, Wiberg's bond orders (both in intrinsic atomic orbitals) and frontier levels are ωB97M-V's in SMD. Atoms are numbered by their lines in that point's own structure, and angles are in degrees.", "free_energies": "A free energy adds to each method's energy the zero-point and thermal terms of a rigid rotor and harmonic oscillator, with Grimme's free-rotor entropy for soft modes, at 1 mol/L. Each state is the lowest arrangement that was found for it, with no symmetry number or entropy of conformers, so values are for one bond. Changes of conformer and of hydrogen bonds, the moves of protons away from an intermediate's centre or within the reactants' and products' complexes, and a metal's uptake of water are all taken to be fast.", "barriers_and_rates": "The barrier is the largest rise in free energy along the path, from the separate reactants, their complex, or any intermediate that is reached before that rise's top. B3LYP-D4, with estimated thermal terms, judges which minima off the path are so reached. But where such a minimum seemed deep enough to raise the barrier, and its way in lay within about 30 kJ/mol of that top, ωB97M-V at 25 °C settles it for all methods. Every method's barrier is along the path that is lowest by ωB97M-V, which needn't be its own lowest. Rates are Eyring's, with no tunnelling or recrossing. The continuum is that of pure water at 25 °C at every temperature, which is a rough stand-in for a hot or concentrated bath, and its own entropy is counted in the energy. Bringing molecules together costs a gas's entropy here, so a barrier from the separate reactants probably grows too fast with temperature, by roughly 15 kJ/mol in 100 K, and these rates give no reliable activation energy."}, "known_errors": "These calculations missed their check against measurements, in every method. On 31 measured rates of molecules in water, ωB97M-V's barriers are 13 kJ/mol (17%) off on average, which is over a hundredfold in rate. It orders 49 of 53 clearly different pairs of molecules' rates rightly, but its differences are about as far off as the measured ones are large. Against 19 etch rates of Si, Ge and their compounds, each taken as one site's barrier, it's 27 kJ/mol (30%) off, and orders only 16 of 21 clear pairs rightly, so it doesn't predict selectivities. Its 22 activation energies are 30 kJ/mol (51%) too low on average. No molecule tested an oxidation, fluoride's attack on Si, or any bond of Si or Ge but Si–O, and nothing tested HfO₂, ZrO₂, a low-k film or any III–V compound but AlN. H₃O⁺ has to stay beside the bond, and one of its own few waters attacks, so its barrier is probably higher than in a bath. Water's own path also runs in such a bath, so a barrier above water's doesn't mean that this etchant slows the step. In our own tests, three new searches in place of the one, with an earlier and less thorough way of following them up, moved 102 barriers by 4 kJ/mol (6%) on average, 13 of them by over 10, and by at most 26. Converging and vibrating the structures again in a triple-zeta basis on every atom moved 21 smaller cases' barriers by 1.2 kJ/mol (1.4%) on average, and by at most 4. The forces leave out the grid's response. Adding it, on a finer grid, moved 34 structures' free energies by 0.3 kJ/mol on average (0.4% of a typical barrier), and by at most 3.", "separate_reactants": {"about": "The zero of every level is the cluster alone at 1 mol/L, and the etchant together with its waters at 1 mol/L, each in the continuum.", "cluster": {"centre": "Ge2", "centre's_charge": 1.76, "centre's_neighbours": [{"atoms": "Ge2–O6", "group": "O(Ge), which leaves", "length_ang": 1.757, "bond_order": 0.79, "charge": -0.94, "hydrogen_bonds_accepted": 0}, {"atoms": "Ge2–O1", "group": "OH", "length_ang": 1.782, "bond_order": 0.76, "charge": -0.87, "hydrogen_bonds_accepted": 0, "angle_from_the_leaving_atom": 114}, {"atoms": "Ge2–O3", "group": "OH", "length_ang": 1.782, "bond_order": 0.76, "charge": -0.87, "hydrogen_bonds_accepted": 0, "angle_from_the_leaving_atom": 103}, {"atoms": "Ge2–O4", "group": "O(Ge)", "length_ang": 1.758, "bond_order": 0.8, "charge": -0.94, "hydrogen_bonds_accepted": 0, "angle_from_the_leaving_atom": 114}], "highest_filled_eV": -10.686, "lowest_empty_eV": 0.555}, "etchant_with_its_waters": {"molecules": "H₃O⁺ + 3 H₂O", "highest_filled_eV": -12.24, "imaginary_modes_counted_as_real_per_cm": ["30i"]}}, "mechanism": "associative: the centre takes a new group, and the bond breaks afterwards", "lowest_path_found": [{"point": "the reactants' complex", "molecules": "Ge₃H₈O₄ + H₃O⁺ + 3 H₂O", "free_energy_at_25_C_kJ_per_mol": {"ωB97M-V": 20.5, "PBE0-D3(BJ)": 11.6, "r²SCAN-D4": 13.0, "LC-ωPBE-D3(BJ)": 20.0, "ωB97M-V in C-PCM": 31.5}, "energy_without_thermal_terms_by_ωB97M-V_kJ_per_mol": -52.5, "centre": "Ge2", "centre's_charge": 1.77, "centre's_neighbours": [{"atoms": "Ge2–O6", "group": "O(Ge), which leaves", "length_ang": 1.756, "bond_order": 0.79, "charge": -0.91, "hydrogen_bonds_accepted": 1}, {"atoms": "Ge2–O1", "group": "OH", "length_ang": 1.783, "bond_order": 0.74, "charge": -0.83, "hydrogen_bonds_accepted": 1, "angle_from_the_leaving_atom": 110}, {"atoms": "Ge2–O3", "group": "OH", "length_ang": 1.776, "bond_order": 0.78, "charge": -0.86, "hydrogen_bonds_accepted": 0, "angle_from_the_leaving_atom": 107}, {"atoms": "Ge2–O4", "group": "O(Ge)", "length_ang": 1.762, "bond_order": 0.77, "charge": -0.91, "hydrogen_bonds_accepted": 1, "angle_from_the_leaving_atom": 110}], "imaginary_modes_counted_as_real_per_cm": ["24i"]}, {"point": "saddle 1", "what": "Between the two ends of its descents, Ge2–O9 forms and H23 moves from O11 to O6.", "unstable_mode_per_cm": "506i", "that_mode_mostly_changes": ["O11–H23", "O6–H23"], "free_energy_at_25_C_kJ_per_mol": {"ωB97M-V": 38.5, "PBE0-D3(BJ)": 39.3, "r²SCAN-D4": 33.1, "LC-ωPBE-D3(BJ)": 43.6, "ωB97M-V in C-PCM": 39.4}, "energy_without_thermal_terms_by_ωB97M-V_kJ_per_mol": -27.5, "centre": "Ge2", "centre's_charge": 1.73, "centre's_neighbours": [{"atoms": "Ge2–O6", "group": "OH(Ge), which leaves", "length_ang": 1.858, "bond_order": 0.58, "charge": -0.83, "hydrogen_bonds_accepted": 0}, {"atoms": "Ge2–O1", "group": "OH", "length_ang": 1.778, "bond_order": 0.77, "charge": -0.85, "hydrogen_bonds_accepted": 0, "angle_from_the_leaving_atom": 93}, {"atoms": "Ge2–O3", "group": "OH", "length_ang": 1.767, "bond_order": 0.8, "charge": -0.87, "hydrogen_bonds_accepted": 0, "angle_from_the_leaving_atom": 100}, {"atoms": "Ge2–O4", "group": "O(Ge)", "length_ang": 1.771, "bond_order": 0.75, "charge": -0.91, "hydrogen_bonds_accepted": 1, "angle_from_the_leaving_atom": 99}, {"atoms": "Ge2–O9", "group": "OH₂", "length_ang": 2.316, "bond_order": 0.22, "charge": -0.7, "hydrogen_bonds_accepted": 0, "angle_from_the_leaving_atom": 174}], "other_changing_bonds": [{"atoms": "O6–H23", "length_ang": 1.181, "bond_order": 0.44}, {"atoms": "O11–H23", "length_ang": 1.234, "bond_order": 0.39}]}, {"point": "intermediate 1", "what": "an adduct", "molecules": "Ge₃H₁₁O₅⁺ + 3 H₂O", "free_energy_at_25_C_kJ_per_mol": {"ωB97M-V": 32.5, "PBE0-D3(BJ)": 38.7, "r²SCAN-D4": 30.7, "LC-ωPBE-D3(BJ)": 39.5, "ωB97M-V in C-PCM": 36.2}, "energy_without_thermal_terms_by_ωB97M-V_kJ_per_mol": -45.5, "note": "It's the same molecule as intermediate 3, but for its conformer and any protons away from the centre, with a like group named as the one that leaves. So no saddle need be crossed between them.", "centre": "Ge2", "centre's_charge": 1.73, "centre's_neighbours": [{"atoms": "Ge2–O6", "group": "OH(Ge), which leaves", "length_ang": 1.948, "bond_order": 0.45, "charge": -0.77, "hydrogen_bonds_accepted": 0}, {"atoms": "Ge2–O1", "group": "OH", "length_ang": 1.777, "bond_order": 0.77, "charge": -0.85, "hydrogen_bonds_accepted": 0, "angle_from_the_leaving_atom": 89}, {"atoms": "Ge2–O3", "group": "OH", "length_ang": 1.783, "bond_order": 0.77, "charge": -0.86, "hydrogen_bonds_accepted": 0, "angle_from_the_leaving_atom": 93}, {"atoms": "Ge2–O4", "group": "O(Ge)", "length_ang": 1.779, "bond_order": 0.74, "charge": -0.92, "hydrogen_bonds_accepted": 1, "angle_from_the_leaving_atom": 92}, {"atoms": "Ge2–O8", "group": "OH₂", "length_ang": 2.031, "bond_order": 0.39, "charge": -0.69, "hydrogen_bonds_accepted": 0, "angle_from_the_leaving_atom": 176}]}, {"point": "saddle 2", "what": "Between the two ends of its descents, H21 moves from O9 to O8.", "unstable_mode_per_cm": "410i", "that_mode_mostly_changes": ["O8–H21", "O9–H21"], "free_energy_at_25_C_kJ_per_mol": {"ωB97M-V": 42.5, "PBE0-D3(BJ)": 43.3, "r²SCAN-D4": 36.6, "LC-ωPBE-D3(BJ)": 47.2, "ωB97M-V in C-PCM": 44.2}, "energy_without_thermal_terms_by_ωB97M-V_kJ_per_mol": -29.1, "note": "By ωB97M-V, with the thermal terms, it lies under a neighbouring minimum, and so is no barrier from that side.", "centre": "Ge2", "centre's_charge": 1.74, "centre's_neighbours": [{"atoms": "Ge2–O6", "group": "OH(Ge), which leaves", "length_ang": 2.038, "bond_order": 0.37, "charge": -0.76, "hydrogen_bonds_accepted": 0}, {"atoms": "Ge2–O1", "group": "OH", "length_ang": 1.793, "bond_order": 0.73, "charge": -0.83, "hydrogen_bonds_accepted": 1, "angle_from_the_leaving_atom": 89}, {"atoms": "Ge2–O3", "group": "OH", "length_ang": 1.784, "bond_order": 0.76, "charge": -0.85, "hydrogen_bonds_accepted": 0, "angle_from_the_leaving_atom": 83}, {"atoms": "Ge2–O4", "group": "O(Ge)", "length_ang": 1.77, "bond_order": 0.76, "charge": -0.91, "hydrogen_bonds_accepted": 1, "angle_from_the_leaving_atom": 91}, {"atoms": "Ge2–O9", "group": "OH₂", "length_ang": 1.929, "bond_order": 0.5, "charge": -0.73, "hydrogen_bonds_accepted": 0, "angle_from_the_leaving_atom": 176}], "other_changing_bonds": [{"atoms": "O8–H21", "length_ang": 1.266, "bond_order": 0.37}, {"atoms": "O9–H21", "length_ang": 1.16, "bond_order": 0.47}]}, {"point": "intermediate 2", "what": "an adduct", "molecules": "Ge₃H₁₀O₅ + H₃O⁺ + 2 H₂O", "free_energy_at_25_C_kJ_per_mol": {"ωB97M-V": 45.7, "PBE0-D3(BJ)": 46.1, "r²SCAN-D4": 39.1, "LC-ωPBE-D3(BJ)": 50.5, "ωB97M-V in C-PCM": 50.1}, "energy_without_thermal_terms_by_ωB97M-V_kJ_per_mol": -35.6, "note": "It's the same molecule as intermediate 4, but for its conformer and any protons away from the centre, with a like group named as the one that leaves. So no saddle need be crossed between them.", "centre": "Ge2", "centre's_charge": 1.73, "centre's_neighbours": [{"atoms": "Ge2–O6", "group": "OH(Ge), which leaves", "length_ang": 2.135, "bond_order": 0.32, "charge": -0.78, "hydrogen_bonds_accepted": 0}, {"atoms": "Ge2–O1", "group": "OH", "length_ang": 1.789, "bond_order": 0.77, "charge": -0.86, "hydrogen_bonds_accepted": 0, "angle_from_the_leaving_atom": 87}, {"atoms": "Ge2–O3", "group": "OH", "length_ang": 1.837, "bond_order": 0.64, "charge": -0.85, "hydrogen_bonds_accepted": 1, "angle_from_the_leaving_atom": 177}, {"atoms": "Ge2–O4", "group": "O(Ge)", "length_ang": 1.782, "bond_order": 0.72, "charge": -0.91, "hydrogen_bonds_accepted": 1, "angle_from_the_leaving_atom": 81}, {"atoms": "Ge2–O9", "group": "OH", "length_ang": 1.812, "bond_order": 0.69, "charge": -0.82, "hydrogen_bonds_accepted": 1, "angle_from_the_leaving_atom": 85}]}, {"point": "saddle 3", "what": "Between the two ends of its descents, Ge2–O6 breaks.", "unstable_mode_per_cm": "87i", "that_mode_mostly_changes": ["Ge2–O6"], "free_energy_at_25_C_kJ_per_mol": {"ωB97M-V": 47.3, "PBE0-D3(BJ)": 45.9, "r²SCAN-D4": 41.6, "LC-ωPBE-D3(BJ)": 51.8, "ωB97M-V in C-PCM": 52.5}, "energy_without_thermal_terms_by_ωB97M-V_kJ_per_mol": -32.2, "centre": "Ge2", "centre's_charge": 1.74, "centre's_neighbours": [{"atoms": "Ge2–O6", "group": "OH(Ge), which leaves", "length_ang": 2.376, "bond_order": 0.2, "charge": -0.81, "hydrogen_bonds_accepted": 0}, {"atoms": "Ge2–O1", "group": "OH", "length_ang": 1.779, "bond_order": 0.78, "charge": -0.85, "hydrogen_bonds_accepted": 0, "angle_from_the_leaving_atom": 83}, {"atoms": "Ge2–O3", "group": "OH", "length_ang": 1.815, "bond_order": 0.68, "charge": -0.84, "hydrogen_bonds_accepted": 1, "angle_from_the_leaving_atom": 173}, {"atoms": "Ge2–O4", "group": "O(Ge)", "length_ang": 1.774, "bond_order": 0.74, "charge": -0.9, "hydrogen_bonds_accepted": 1, "angle_from_the_leaving_atom": 81}, {"atoms": "Ge2–O9", "group": "OH", "length_ang": 1.795, "bond_order": 0.73, "charge": -0.81, "hydrogen_bonds_accepted": 1, "angle_from_the_leaving_atom": 79}]}, {"point": "the products' complex", "molecules": "Ge₂H₆O₄ + GeH₄O + H₃O⁺ + 2 H₂O", "energy_without_thermal_terms_by_ωB97M-V_kJ_per_mol": -42.2, "centre": "Ge2", "centre's_charge": 1.8, "centre's_neighbours": [{"atoms": "Ge2–O6", "group": "OH(Ge), which leaves", "length_ang": 3.808, "bond_order": 0, "charge": -0.82, "hydrogen_bonds_accepted": 1}, {"atoms": "Ge2–O1", "group": "OH", "length_ang": 1.778, "bond_order": 0.75, "charge": -0.83, "hydrogen_bonds_accepted": 1}, {"atoms": "Ge2–O3", "group": "OH", "length_ang": 1.774, "bond_order": 0.79, "charge": -0.86, "hydrogen_bonds_accepted": 0}, {"atoms": "Ge2–O4", "group": "O(Ge)", "length_ang": 1.76, "bond_order": 0.78, "charge": -0.91, "hydrogen_bonds_accepted": 1}, {"atoms": "Ge2–O11", "group": "OH", "length_ang": 1.778, "bond_order": 0.76, "charge": -0.83, "hydrogen_bonds_accepted": 1}]}], "barrier": {"range_over_the_methods_kJ_per_mol": 10.9, "that_range_as_percent_of_ωB97M-V's_barrier": 23, "by_ωB97M-V_it_runs": "from the separate reactants to saddle 3", "its_parts_by_ωB97M-V_kJ_per_mol": {"energy_in_a_vacuum": -87.6, "the_continuum": 55.4, "zero_point_energy": 15.3, "thermal_enthalpy": -7.8, "minus_T_times_entropy": 72.1}, "the_same_rise_by_the_structures'_B3LYP-D4_kJ_per_mol": 45.0}, "rates": [{"celsius": 25, "barrier_by_ωB97M-V_kJ_per_mol": 47.3, "log10_of_the_rate_per_second_with_1_mol_per_L_of_etchant": {"ωB97M-V": 4.5, "PBE0-D3(BJ)": 4.7, "r²SCAN-D4": 5.5, "LC-ωPBE-D3(BJ)": 3.7, "ωB97M-V in C-PCM": 3.6}, "log10_of_the_dilute_rate_constant_from_the_separate_reactants_by_ωB97M-V_L_per_mol_s": 4.5}, {"celsius": 80, "barrier_by_ωB97M-V_kJ_per_mol": 59.9, "log10_of_the_rate_per_second_with_1_mol_per_L_of_etchant": {"ωB97M-V": 4.0, "PBE0-D3(BJ)": 4.2, "r²SCAN-D4": 4.8, "LC-ωPBE-D3(BJ)": 3.3, "ωB97M-V in C-PCM": 3.2}}, {"celsius": 160, "barrier_by_ωB97M-V_kJ_per_mol": 78.2, "log10_of_the_rate_per_second_with_1_mol_per_L_of_etchant": {"ωB97M-V": 3.5, "PBE0-D3(BJ)": 3.7, "r²SCAN-D4": 4.2, "LC-ωPBE-D3(BJ)": 3.0, "ωB97M-V in C-PCM": 2.9}}], "another_path": {"mechanism": "associative: the centre takes a new group, and the bond breaks afterwards", "points": ["the reactants' complex", {"point": "saddle 4", "what": "Between the two ends of its descents, Ge2–O9 forms and H23 moves from O11 to O4.", "unstable_mode_per_cm": "94i", "that_mode_mostly_changes": ["Ge2–O9", "O11–H23"], "free_energy_at_25_C_kJ_per_mol": {"ωB97M-V": 41.8, "PBE0-D3(BJ)": 42.1, "r²SCAN-D4": 39.9, "LC-ωPBE-D3(BJ)": 46.5, "ωB97M-V in C-PCM": 43.6}, "energy_without_thermal_terms_by_ωB97M-V_kJ_per_mol": -22.5, "centre": "Ge2", "centre's_charge": 1.76, "centre's_neighbours": [{"atoms": "Ge2–O6", "group": "O(Ge), which leaves", "length_ang": 1.744, "bond_order": 0.83, "charge": -0.92, "hydrogen_bonds_accepted": 0}, {"atoms": "Ge2–O1", "group": "OH", "length_ang": 1.769, "bond_order": 0.79, "charge": -0.86, "hydrogen_bonds_accepted": 0, "angle_from_the_leaving_atom": 116}, {"atoms": "Ge2–O3", "group": "OH", "length_ang": 1.77, "bond_order": 0.78, "charge": -0.84, "hydrogen_bonds_accepted": 1, "angle_from_the_leaving_atom": 117}, {"atoms": "Ge2–O4", "group": "OH(Ge)", "length_ang": 1.828, "bond_order": 0.62, "charge": -0.79, "hydrogen_bonds_accepted": 0, "angle_from_the_leaving_atom": 102}, {"atoms": "Ge2–O9", "group": "OH₂", "length_ang": 2.853, "bond_order": 0.07, "charge": -0.78, "hydrogen_bonds_accepted": 1, "angle_from_the_leaving_atom": 83}], "other_changing_bonds": [{"atoms": "O4–H23", "length_ang": 1.106, "bond_order": 0.52}, {"atoms": "O11–H23", "length_ang": 1.34, "bond_order": 0.3}]}, {"point": "intermediate 3", "what": "an adduct", "molecules": "Ge₃H₁₁O₅⁺ + 3 H₂O", "free_energy_at_25_C_kJ_per_mol": {"ωB97M-V": 28.9, "PBE0-D3(BJ)": 33.0, "r²SCAN-D4": 28.3, "LC-ωPBE-D3(BJ)": 33.0, "ωB97M-V in C-PCM": 31.3}, "energy_without_thermal_terms_by_ωB97M-V_kJ_per_mol": -40.7, "note": "It's the same molecule as intermediate 1, but for its conformer and any protons away from the centre, with a like group named as the one that leaves. So no saddle need be crossed between them.", "centre": "Ge2", "centre's_charge": 1.74, "centre's_neighbours": [{"atoms": "Ge2–O6", "group": "O(Ge), which leaves", "length_ang": 1.774, "bond_order": 0.73, "charge": -0.91, "hydrogen_bonds_accepted": 1}, {"atoms": "Ge2–O1", "group": "OH", "length_ang": 1.78, "bond_order": 0.77, "charge": -0.86, "hydrogen_bonds_accepted": 0, "angle_from_the_leaving_atom": 117}, {"atoms": "Ge2–O3", "group": "OH", "length_ang": 1.783, "bond_order": 0.77, "charge": -0.86, "hydrogen_bonds_accepted": 0, "angle_from_the_leaving_atom": 120}, {"atoms": "Ge2–O4", "group": "OH(Ge)", "length_ang": 1.957, "bond_order": 0.46, "charge": -0.78, "hydrogen_bonds_accepted": 0, "angle_from_the_leaving_atom": 90}, {"atoms": "Ge2–O9", "group": "OH₂", "length_ang": 2.018, "bond_order": 0.4, "charge": -0.69, "hydrogen_bonds_accepted": 0, "angle_from_the_leaving_atom": 93}]}, {"point": "saddle 5", "what": "Between the two ends of its descents, H23 moves from O1 to O11.", "unstable_mode_per_cm": "308i", "that_mode_mostly_changes": ["O1–H23", "O11–H23"], "free_energy_at_25_C_kJ_per_mol": {"ωB97M-V": 41.1, "PBE0-D3(BJ)": 41.0, "r²SCAN-D4": 34.4, "LC-ωPBE-D3(BJ)": 42.9, "ωB97M-V in C-PCM": 48.4}, "energy_without_thermal_terms_by_ωB97M-V_kJ_per_mol": -27.4, "note": "By ωB97M-V, with the thermal terms, it lies under a neighbouring minimum, and so is no barrier from that side.", "centre": "Ge2", "centre's_charge": 1.73, "centre's_neighbours": [{"atoms": "Ge2–O6", "group": "O(Ge), which leaves", "length_ang": 1.78, "bond_order": 0.72, "charge": -0.91, "hydrogen_bonds_accepted": 1}, {"atoms": "Ge2–O1", "group": "OH", "length_ang": 1.891, "bond_order": 0.54, "charge": -0.77, "hydrogen_bonds_accepted": 1, "angle_from_the_leaving_atom": 99}, {"atoms": "Ge2–O3", "group": "OH", "length_ang": 1.782, "bond_order": 0.77, "charge": -0.86, "hydrogen_bonds_accepted": 0, "angle_from_the_leaving_atom": 117}, {"atoms": "Ge2–O4", "group": "OH(Ge)", "length_ang": 2.084, "bond_order": 0.35, "charge": -0.77, "hydrogen_bonds_accepted": 0, "angle_from_the_leaving_atom": 83}, {"atoms": "Ge2–O9", "group": "OH", "length_ang": 1.788, "bond_order": 0.76, "charge": -0.86, "hydrogen_bonds_accepted": 0, "angle_from_the_leaving_atom": 120}], "other_changing_bonds": [{"atoms": "O1–H23", "length_ang": 1.277, "bond_order": 0.36}, {"atoms": "O11–H23", "length_ang": 1.147, "bond_order": 0.48}]}, {"point": "intermediate 4", "what": "an adduct", "molecules": "Ge₃H₁₀O₅ + H₃O⁺ + 2 H₂O", "free_energy_at_25_C_kJ_per_mol": {"ωB97M-V": 49.8, "PBE0-D3(BJ)": 50.8, "r²SCAN-D4": 43.3, "LC-ωPBE-D3(BJ)": 54.8, "ωB97M-V in C-PCM": 51.9}, "energy_without_thermal_terms_by_ωB97M-V_kJ_per_mol": -31.5, "note": "It's the same molecule as intermediate 2, but for its conformer and any protons away from the centre, with a like group named as the one that leaves. So no saddle need be crossed between them.", "centre": "Ge2", "centre's_charge": 1.73, "centre's_neighbours": [{"atoms": "Ge2–O6", "group": "O(Ge), which leaves", "length_ang": 1.797, "bond_order": 0.7, "charge": -0.9, "hydrogen_bonds_accepted": 1}, {"atoms": "Ge2–O1", "group": "OH", "length_ang": 1.791, "bond_order": 0.75, "charge": -0.85, "hydrogen_bonds_accepted": 0, "angle_from_the_leaving_atom": 117}, {"atoms": "Ge2–O3", "group": "OH", "length_ang": 1.805, "bond_order": 0.71, "charge": -0.84, "hydrogen_bonds_accepted": 1, "angle_from_the_leaving_atom": 116}, {"atoms": "Ge2–O4", "group": "OH(Ge)", "length_ang": 2.083, "bond_order": 0.34, "charge": -0.76, "hydrogen_bonds_accepted": 0, "angle_from_the_leaving_atom": 87}, {"atoms": "Ge2–O10", "group": "OH", "length_ang": 1.851, "bond_order": 0.64, "charge": -0.86, "hydrogen_bonds_accepted": 1, "angle_from_the_leaving_atom": 97}]}, {"point": "saddle 6", "what": "Between the two ends of its descents, H27 moves from O10 to O6.", "unstable_mode_per_cm": "496i", "that_mode_mostly_changes": ["O6–H27", "O10–H27"], "free_energy_at_25_C_kJ_per_mol": {"ωB97M-V": 41.3, "PBE0-D3(BJ)": 44.7, "r²SCAN-D4": 35.2, "LC-ωPBE-D3(BJ)": 47.7, "ωB97M-V in C-PCM": 41.7}, "note": "By ωB97M-V, with the thermal terms, it lies under a neighbouring minimum, and so is no barrier from that side.", "centre": "Ge2", "centre's_charge": 1.73, "centre's_neighbours": [{"atoms": "Ge2–O6", "group": "O(Ge), which leaves", "length_ang": 1.881, "bond_order": 0.56, "charge": -0.85, "hydrogen_bonds_accepted": 1}, {"atoms": "Ge2–O1", "group": "OH", "length_ang": 1.788, "bond_order": 0.75, "charge": -0.86, "hydrogen_bonds_accepted": 0, "angle_from_the_leaving_atom": 92}, {"atoms": "Ge2–O3", "group": "OH", "length_ang": 1.781, "bond_order": 0.76, "charge": -0.87, "hydrogen_bonds_accepted": 0, "angle_from_the_leaving_atom": 98}, {"atoms": "Ge2–O4", "group": "OH(Ge)", "length_ang": 2.06, "bond_order": 0.36, "charge": -0.77, "hydrogen_bonds_accepted": 0, "angle_from_the_leaving_atom": 179}, {"atoms": "Ge2–O9", "group": "OH", "length_ang": 1.806, "bond_order": 0.71, "charge": -0.85, "hydrogen_bonds_accepted": 1, "angle_from_the_leaving_atom": 93}], "other_changing_bonds": [{"atoms": "O6–H27", "length_ang": 1.255, "bond_order": 0.38}, {"atoms": "O10–H27", "length_ang": 1.168, "bond_order": 0.46}]}, {"point": "intermediate 5", "what": "an adduct", "molecules": "Ge₃H₁₁O₅⁺ + 3 H₂O", "free_energy_at_25_C_kJ_per_mol": {"ωB97M-V": 30.4, "PBE0-D3(BJ)": 37.3, "r²SCAN-D4": 31.6, "LC-ωPBE-D3(BJ)": 38.3, "ωB97M-V in C-PCM": 29.5}, "energy_without_thermal_terms_by_ωB97M-V_kJ_per_mol": -42.0, "centre": "Ge2", "centre's_charge": 1.74, "centre's_neighbours": [{"atoms": "Ge2–O6", "group": "OH(Ge), which leaves", "length_ang": 1.989, "bond_order": 0.43, "charge": -0.77, "hydrogen_bonds_accepted": 0}, {"atoms": "Ge2–O1", "group": "OH", "length_ang": 1.786, "bond_order": 0.75, "charge": -0.86, "hydrogen_bonds_accepted": 0, "angle_from_the_leaving_atom": 87}, {"atoms": "Ge2–O3", "group": "OH", "length_ang": 1.779, "bond_order": 0.77, "charge": -0.86, "hydrogen_bonds_accepted": 0, "angle_from_the_leaving_atom": 92}, {"atoms": "Ge2–O4", "group": "OH(Ge)", "length_ang": 1.942, "bond_order": 0.47, "charge": -0.78, "hydrogen_bonds_accepted": 0, "angle_from_the_leaving_atom": 179}, {"atoms": "Ge2–O9", "group": "OH", "length_ang": 1.8, "bond_order": 0.71, "charge": -0.84, "hydrogen_bonds_accepted": 1, "angle_from_the_leaving_atom": 90}]}, {"point": "saddle 7", "what": "Between the two ends of its descents, Ge2–O6 breaks and H21 moves from O4 to O10.", "unstable_mode_per_cm": "55i", "that_mode_mostly_changes": ["Ge2–O6"], "free_energy_at_25_C_kJ_per_mol": {"ωB97M-V": 49.9, "PBE0-D3(BJ)": 49.8, "r²SCAN-D4": 43.5, "LC-ωPBE-D3(BJ)": 55.3, "ωB97M-V in C-PCM": 53.1}, "energy_without_thermal_terms_by_ωB97M-V_kJ_per_mol": -17.0, "centre": "Ge2", "centre's_charge": 1.74, "centre's_neighbours": [{"atoms": "Ge2–O6", "group": "OH(Ge), which leaves", "length_ang": 2.483, "bond_order": 0.17, "charge": -0.83, "hydrogen_bonds_accepted": 0}, {"atoms": "Ge2–O1", "group": "OH", "length_ang": 1.78, "bond_order": 0.77, "charge": -0.86, "hydrogen_bonds_accepted": 0, "angle_from_the_leaving_atom": 81}, {"atoms": "Ge2–O3", "group": "OH", "length_ang": 1.768, "bond_order": 0.8, "charge": -0.87, "hydrogen_bonds_accepted": 0, "angle_from_the_leaving_atom": 84}, {"atoms": "Ge2–O4", "group": "O(Ge)", "length_ang": 1.806, "bond_order": 0.68, "charge": -0.89, "hydrogen_bonds_accepted": 1, "angle_from_the_leaving_atom": 175}, {"atoms": "Ge2–O9", "group": "OH", "length_ang": 1.793, "bond_order": 0.72, "charge": -0.83, "hydrogen_bonds_accepted": 1, "angle_from_the_leaving_atom": 78}], "other_changing_bonds": [{"atoms": "O4–H21", "length_ang": 1.425, "bond_order": 0.24}, {"atoms": "O10–H21", "length_ang": 1.064, "bond_order": 0.59}], "other_imaginary_modes_counted_as_real_per_cm": ["6i"]}, "the products' complex"], "barrier_at_25_C_kJ_per_mol": {"ωB97M-V": 49.9, "PBE0-D3(BJ)": 49.8, "r²SCAN-D4": 43.5, "LC-ωPBE-D3(BJ)": 55.3, "ωB97M-V in C-PCM": 53.1}}, "net_reaction": {"about": "That bond's reaction with the neutral reagent, between separate molecules in the continuum with no explicit water, each at 1 mol/L but for water, which is pure. Against eight measured equilibria, ωB97M-V's net reactions are 28 kJ/mol (109%) too favourable for the four in which HF replaces a borate's OH, and 6 (47%) off on average for the rest.", "smiles": "O + [OH][Ge]([OH])([O][GeH3])[O][GeH3] >> [OH][GeH3] + [OH][Ge]([OH])([OH])[O][GeH3]", "free_energy_at_25_C_kJ_per_mol": {"ωB97M-V": -4.8, "PBE0-D3(BJ)": -5.3, "r²SCAN-D4": -6.7, "LC-ωPBE-D3(BJ)": -2.8, "CCSD(T)": -3.6, "ωB97M-V in C-PCM": -4.0}, "energy_without_thermal_terms_by_ωB97M-V_kJ_per_mol": 15.0}, "other_saddles_or_held_points": {"about": "These are the structures' own B3LYP-D4 energies, with no thermal terms, above the reactants' complex. None is on the paths above.", "list": [{"between": ["intermediate 5", "intermediate 2"], "is_a_saddle": true, "energy_kJ_per_mol": 40.7, "changing_bonds_ang": ["O–H 1.20", "O–H 1.22"]}, {"between": ["the products' complex", "intermediate 1"], "is_a_saddle": true, "energy_kJ_per_mol": 42.6, "changing_bonds_ang": ["Ge–O 2.11", "O–H 1.26", "O–H 1.16"]}]}, "starts_in_the_search": 9729, "series": ["Ge(OH)–OGeH₃, with OH or OGeH₃ on the centre, in which what changes is the number of OGeH₃ groups on the centre", "Ge(OGeH₃)(OH)₂–OGeH₃ with each etchant"], "structures_ang": {"the separate cluster": ["O -1.786 -1.511 1.162", "Ge -1.208 -0.188 0.117", "O -2.558 0.768 -0.544", "O -0.301 -1.041 -1.124", "Ge 1.072 -0.433 -2.169", "O -0.264 1.023 0.970", "Ge 1.328 0.839 1.852", "H -2.371 -1.189 1.867", "H -3.174 0.222 -1.059", "H 2.265 -0.164 -1.240", "H 1.317 -1.597 -3.135", "H 0.587 0.843 -2.875", "H 1.743 -0.637 1.767", "H 1.042 1.293 3.290", "H 2.304 1.771 1.123"], "the reactants' complex": ["O -1.469 -1.238 -1.056", "Ge 0.015 -0.342 -1.478", "O 0.334 -0.380 -3.225", "O -0.227 1.288 -0.856", "Ge -1.565 2.495 -1.241", "O 1.405 -1.074 -0.692", "Ge 3.137 -0.443 -0.618", "O 0.750 1.601 1.661", "O -2.672 -0.492 1.285", "O -0.487 -0.424 2.625", "O 0.833 -2.383 1.630", "H -1.475 -2.164 -1.350", "H -0.377 0.036 -3.742", "H -2.028 2.191 -2.672", "H -0.873 3.854 -1.093", "H -2.661 2.258 -0.194", "H 3.993 -1.643 -1.037", "H 3.215 0.739 -1.592", "H 3.346 -0.034 0.845", "H 1.707 1.444 1.649", "H 0.464 1.542 0.715", "H 1.034 -2.011 0.735", "H -3.031 0.397 1.134", "H -2.327 -0.783 0.406", "H -1.390 -0.420 2.131", "H 0.033 0.399 2.284", "H 0.024 -1.246 2.275", "H 0.290 -3.171 1.473"], "saddle 1": ["O 2.488 -0.657 0.294", "Ge 0.721 -0.713 0.104", "O -0.073 -1.690 -1.136", "O -0.288 -0.412 1.529", "Ge 0.282 0.026 3.217", "O 0.640 0.966 -0.686", "Ge 1.966 2.261 -0.776", "O -1.406 -0.409 -3.232", "O 1.027 -2.838 0.974", "O -2.743 0.566 0.800", "O -1.597 1.547 -1.380", "H 2.847 -1.493 0.630", "H -0.464 -1.160 -1.869", "H -1.030 0.229 3.980", "H 1.101 -1.171 3.725", "H 1.122 1.305 3.098", "H 3.040 1.706 -1.716", "H 1.205 3.458 -1.353", "H 2.452 2.474 0.660", "H -2.156 -0.940 -3.546", "H -0.905 -0.177 -4.030", "H 0.283 -3.417 0.741", "H -0.442 1.301 -1.022", "H 1.063 -2.848 1.946", "H -3.355 -0.173 0.660", "H -1.908 0.154 1.133", "H -1.715 0.905 -2.126", "H -2.151 1.197 -0.619"], "intermediate 1": ["O 1.665 -1.412 1.606", "Ge 0.296 -0.893 0.599", "O -0.405 -1.967 -0.640", "O -0.473 0.675 0.936", "Ge 0.400 2.276 1.156", "O 1.549 -0.098 -0.662", "Ge 3.413 -0.149 -0.775", "O -1.066 -1.785 1.814", "O 0.044 0.874 -2.534", "O -3.360 -1.340 0.689", "O -2.372 0.695 -1.013", "H 1.397 -1.983 2.344", "H 0.051 -1.858 -1.490", "H -0.557 3.065 2.059", "H 0.551 2.907 -0.234", "H 1.747 1.975 1.823", "H 3.768 -1.635 -0.843", "H 3.896 0.555 0.493", "H 3.680 0.624 -2.068", "H -2.001 -1.658 1.419", "H -1.090 -1.405 2.709", "H 1.051 0.337 -1.438", "H -0.849 0.852 -2.120", "H 0.210 1.810 -2.727", "H -3.140 -0.675 -0.005", "H -3.690 -2.115 0.207", "H -1.768 0.853 -0.247", "H -2.946 1.475 -1.060"], "saddle 2": ["O -0.485 -0.759 1.628", "Ge 0.256 0.482 0.567", "O 0.879 2.009 1.246", "O 0.151 0.243 -1.184", "Ge -0.548 1.410 -2.420", "O -1.511 1.498 0.572", "Ge -1.919 3.226 1.187", "O 2.048 -2.716 -0.085", "O 1.967 -0.406 0.649", "O 0.150 -3.443 1.656", "O 0.678 -2.200 -2.304", "H -1.393 -0.526 1.880", "H 1.845 2.006 1.337", "H -0.135 2.826 -2.000", "H 0.118 0.946 -3.721", "H -2.069 1.210 -2.430", "H -3.424 3.305 0.918", "H -1.077 4.159 0.320", "H -1.546 3.212 2.668", "H 1.603 -2.665 -0.978", "H 2.029 -1.511 0.301", "H 1.377 -3.145 0.518", "H -2.283 1.013 0.237", "H 2.375 -0.363 1.530", "H -0.585 -3.957 1.290", "H -0.171 -2.510 1.679", "H 1.196 -2.045 -3.109", "H 0.474 -1.300 -1.948"], "intermediate 2": ["O -1.079 -2.673 -0.707", "Ge -0.763 -0.999 -0.163", "O -0.870 -1.384 1.630", "O 0.881 -0.316 -0.093", "Ge 2.285 -0.998 0.868", "O -0.548 -0.475 -2.222", "Ge 1.097 -0.224 -3.070", "O -1.351 2.212 1.322", "O -2.127 0.194 -0.161", "O 0.858 2.393 0.059", "O -0.657 0.734 3.261", "H -1.013 -2.761 -1.671", "H -1.625 -1.952 1.845", "H 2.151 -2.526 0.852", "H 3.510 -0.496 0.094", "H 2.196 -0.406 2.281", "H 1.980 -1.399 -2.650", "H 1.591 1.143 -2.599", "H 0.711 -0.255 -4.555", "H -0.740 -0.116 2.744", "H -1.784 1.497 0.750", "H -0.465 2.403 0.825", "H -1.268 -0.715 -2.829", "H -2.309 0.529 -1.055", "H 0.933 1.418 -0.107", "H 0.790 2.802 -0.818", "H -1.085 1.698 2.187", "H -1.302 0.671 3.982"], "saddle 3": ["O -0.992 -2.744 -0.406", "Ge -0.776 -1.051 0.094", "O -1.129 -1.238 1.865", "O 0.864 -0.379 0.025", "Ge 2.431 -1.215 0.495", "O -0.605 -0.699 -2.250", "Ge 0.919 -0.092 -3.098", "O -1.422 2.333 1.187", "O -2.060 0.175 -0.175", "O 0.934 2.327 0.229", "O -1.074 1.030 3.338", "H -0.750 -2.864 -1.339", "H -0.636 -1.974 2.261", "H 2.471 -2.552 -0.256", "H 3.498 -0.221 0.027", "H 2.397 -1.395 2.019", "H 2.048 -1.066 -2.744", "H 1.142 1.320 -2.553", "H 0.565 -0.113 -4.592", "H -1.101 0.139 2.897", "H -1.801 1.579 0.632", "H -0.465 2.444 0.804", "H -1.221 -1.151 -2.848", "H -2.080 0.398 -1.122", "H 0.977 1.346 0.090", "H 0.993 2.714 -0.659", "H -1.305 1.903 2.123", "H -1.823 1.045 3.954"], "the products' complex": ["O -0.670 -1.376 1.515", "Ge -0.524 0.374 1.788", "O -0.182 0.587 3.515", "O 0.685 1.141 0.764", "Ge 2.470 1.465 1.098", "O 0.072 -2.110 -1.036", "Ge 1.898 -1.978 -1.230", "O -1.348 -0.440 -2.297", "O -3.443 -0.214 -0.821", "O -0.147 1.759 -1.753", "O -2.130 0.950 1.289", "H 0.638 1.911 -2.301", "H 0.195 1.458 3.722", "H 2.515 2.467 2.259", "H 3.108 0.116 1.448", "H 2.954 2.048 -0.232", "H 2.213 -2.928 -2.391", "H 2.506 -2.422 0.105", "H 2.215 -0.514 -1.567", "H -0.866 0.455 -2.143", "H -2.217 -0.388 -1.754", "H -0.758 -1.155 -1.824", "H -3.819 -1.066 -0.550", "H -3.038 0.169 -0.006", "H -0.143 -1.898 2.144", "H 0.196 1.578 -0.842", "H -2.182 1.917 1.206", "H -0.199 -1.908 -0.108"], "saddle 4": ["O 1.568 0.929 1.416", "Ge 0.251 0.043 0.636", "O 0.031 0.347 -1.094", "O 0.968 -1.639 0.620", "Ge 0.162 -3.224 1.249", "O -1.195 -0.193 1.582", "Ge -2.947 0.239 1.255", "O 2.375 -0.056 -2.495", "O -0.426 2.802 0.904", "O -1.433 2.569 -1.669", "O 3.045 -1.840 -0.652", "H 1.302 1.868 1.446", "H -0.501 1.152 -1.321", "H 1.195 -4.264 0.819", "H 0.044 -3.017 2.758", "H -1.173 -3.297 0.510", "H -3.132 0.305 -0.266", "H -3.185 1.592 1.940", "H -3.719 -0.910 1.912", "H 1.492 0.144 -2.100", "H 2.187 -0.440 -3.365", "H -1.135 2.890 1.559", "H 1.924 -1.751 0.077", "H -0.865 2.908 0.034", "H -2.381 2.407 -1.808", "H -1.152 3.127 -2.411", "H 2.900 -1.183 -1.398", "H 3.801 -1.508 -0.141"], "intermediate 3": ["O -0.872 -1.853 -0.017", "Ge -0.584 -0.208 0.599", "O -1.162 0.325 2.199", "O 1.203 -0.637 1.270", "Ge 2.825 -0.157 0.469", "O 0.129 0.959 -0.530", "Ge 0.093 2.788 -0.417", "O 1.296 -2.530 3.049", "O -2.466 0.159 -0.028", "O -2.701 -0.278 -2.552", "O -0.071 0.081 -3.117", "H -0.073 -2.397 0.067", "H -0.429 0.366 2.834", "H 3.834 -0.946 1.308", "H 2.921 1.358 0.642", "H 2.723 -0.625 -0.983", "H 0.943 3.222 -1.615", "H -1.378 3.213 -0.531", "H 0.710 3.166 0.936", "H 0.864 -2.257 3.875", "H 1.254 -1.375 1.964", "H 0.782 -3.296 2.744", "H -2.600 0.019 -1.036", "H -2.778 1.057 0.177", "H -1.767 -0.168 -2.873", "H -3.222 0.389 -3.025", "H 0.113 0.379 -2.193", "H 0.415 -0.751 -3.217"], "saddle 5": ["O 1.438 0.796 -1.757", "Ge 0.227 1.357 -0.417", "O -1.090 1.339 -1.617", "O -1.164 2.002 0.994", "Ge -1.162 1.477 2.794", "O 0.350 -0.057 0.658", "Ge 1.852 -0.958 1.183", "O -1.832 -1.665 0.267", "O 1.212 2.811 -0.081", "O -1.265 -2.113 -2.330", "O 1.193 -1.461 -2.603", "H 2.367 0.970 -1.535", "H -1.952 1.476 -1.193", "H -2.044 2.548 3.446", "H -1.778 0.080 2.800", "H 0.300 1.530 3.238", "H 1.548 -1.357 2.632", "H 1.984 -2.173 0.253", "H 3.035 0.011 1.059", "H -1.054 -1.101 0.500", "H -1.562 2.876 0.840", "H -1.767 -2.439 0.847", "H 1.321 -0.397 -2.194", "H 0.862 3.311 0.673", "H -1.429 -3.042 -2.556", "H -1.514 -2.018 -1.370", "H 1.719 -2.057 -2.041", "H 0.208 -1.746 -2.490"], "intermediate 4": ["O -1.865 0.610 1.806", "Ge -0.900 -0.102 0.475", "O -0.131 -1.732 0.576", "O 0.663 0.444 1.738", "Ge 0.601 0.934 3.542", "O -0.192 1.026 -0.731", "Ge 0.664 2.619 -0.388", "O 0.714 -0.415 -2.660", "O 2.074 -1.910 -1.071", "O -2.289 -0.724 -0.579", "O -1.458 -1.716 -2.944", "H -2.813 0.454 1.664", "H -0.694 -2.389 0.134", "H -0.180 -0.171 4.256", "H -0.085 2.298 3.542", "H 2.085 0.982 3.921", "H -0.050 3.278 0.796", "H 0.472 3.384 -1.705", "H 2.139 2.304 -0.109", "H 1.346 -1.014 -2.116", "H 0.368 0.252 -1.962", "H -0.118 -0.995 -2.867", "H 1.392 -1.881 -0.356", "H 2.865 -1.489 -0.698", "H 1.524 0.084 1.469", "H -2.934 -0.027 -0.778", "H -1.358 -2.679 -2.882", "H -1.839 -1.426 -2.070"], "saddle 6": ["O -1.863 2.039 0.288", "Ge -0.873 0.557 0.430", "O 0.884 0.647 0.702", "O -0.925 0.779 2.477", "Ge 0.440 0.306 3.676", "O -0.829 0.322 -1.436", "Ge -0.962 1.640 -2.716", "O 2.649 0.090 -1.444", "O -1.696 -1.024 0.720", "O 0.607 -1.543 -1.997", "O 0.281 -2.961 0.207", "H -1.965 2.486 1.143", "H 0.520 -2.170 -1.213", "H 0.935 -1.069 3.229", "H 1.464 1.431 3.546", "H -0.303 0.290 5.017", "H -0.087 2.811 -2.254", "H -0.423 0.952 -3.976", "H -2.448 2.002 -2.820", "H -0.102 -3.847 0.115", "H 3.525 -0.202 -1.148", "H 2.818 0.774 -2.112", "H -1.812 0.649 2.854", "H -2.171 -1.291 -0.084", "H 1.419 0.489 -0.107", "H 1.488 -1.093 -1.887", "H -0.126 -0.664 -1.767", "H -0.445 -2.397 0.559"], "intermediate 5": ["O -0.192 0.369 1.821", "Ge 0.239 -0.258 0.206", "O 1.114 -1.786 -0.044", "O -1.406 -1.279 0.054", "Ge -1.666 -2.919 -0.806", "O 1.929 0.776 0.380", "Ge 2.219 2.419 1.227", "O 3.822 -0.960 -0.210", "O -0.234 0.733 -1.220", "O -3.515 0.114 0.507", "O -2.512 2.239 -0.822", "H -1.072 0.073 2.106", "H 2.083 -1.674 -0.131", "H -1.061 -3.964 0.130", "H -0.956 -2.791 -2.155", "H -3.192 -2.983 -0.909", "H 2.365 2.107 2.718", "H 0.965 3.212 0.866", "H 3.505 2.922 0.568", "H 4.489 -1.190 0.457", "H -2.272 -0.758 0.224", "H 4.304 -0.883 -1.050", "H 2.754 0.249 0.175", "H 0.485 1.340 -1.460", "H -3.288 0.943 0.007", "H -4.306 -0.246 0.076", "H -2.919 2.445 -1.677", "H -1.682 1.750 -1.039"], "saddle 7": ["O -0.256 -0.222 1.696", "Ge -0.012 -0.460 -0.051", "O 1.225 -1.601 -0.594", "O -1.496 -1.429 -0.397", "Ge -1.595 -3.156 -1.029", "O 1.914 1.039 0.410", "Ge 2.125 2.713 1.136", "O 3.808 -0.922 0.174", "O -0.371 0.934 -1.121", "O -3.634 -0.224 0.006", "O -2.774 2.070 -0.547", "H 0.488 0.271 2.077", "H 2.151 -1.391 -0.333", "H -0.884 -4.050 -0.006", "H -0.924 -3.169 -2.407", "H -3.108 -3.395 -1.092", "H 3.455 3.262 0.603", "H 2.122 2.555 2.665", "H 0.900 3.475 0.620", "H 4.513 -0.887 -0.492", "H -2.748 -0.787 -0.168", "H 4.197 -1.372 0.941", "H 2.738 0.502 0.413", "H 0.387 1.542 -1.127", "H -4.303 -0.501 -0.646", "H -3.366 0.770 -0.205", "H -2.706 2.644 0.233", "H -1.846 1.790 -0.759"]}, "run_times": ["search by a learned potential (OrbMol-v2) plus a model of solvation (28 atoms): 983 s on 32 vCPUs (Intel Xeon).", "convergence of saddles, with the descents to their ends, by B3LYP-D4 in C-PCM water, in PySCF, 9 runs (28 atoms): 639 to 1,112 s each on 16 vCPUs (AMD EPYC, Intel Xeon).", "relaxation of the lowest candidates by B3LYP-D4 in C-PCM water, in PySCF, 7 runs (28 atoms): 374 to 825 s each on 16 vCPUs (AMD EPYC, Intel Xeon).", "vibrations by B3LYP-D4 in C-PCM water, in PySCF, 14 runs (28 atoms): 623 to 1,264 s each on 32 vCPUs (AMD EPYC, Intel Xeon).", "def2-TZVPD single points in PySCF, in four functionals in SMD water, and in ωB97M-V also in C-PCM and a vacuum, 15 runs (28 atoms): 603 to 1,023 s each on 8 vCPUs (AMD EPYC, Intel Xeon).", "search by a learned potential (OrbMol-v2) plus a model of solvation, 3 runs (12 to 15 atoms): 112 to 310 s each on 16 vCPUs (AMD EPYC).", "relaxation of the lowest candidates by B3LYP-D4 in C-PCM water, in PySCF (15 atoms): 346 s on 8 vCPUs (Intel Xeon).", "vibrations by B3LYP-D4 in C-PCM water, in PySCF, 2 runs (12 to 15 atoms): 163 to 183 s each on 16 vCPUs (AMD EPYC).", "relaxation of the lowest candidates by B3LYP-D4 in C-PCM water, in PySCF, 4 runs (3 to 13 atoms): 17 to 258 s each on 4 vCPUs (AMD EPYC).", "vibrations by B3LYP-D4 in C-PCM water, in PySCF, 3 runs (3 to 13 atoms): 7 to 149 s each on 4 vCPUs (AMD EPYC, Intel Xeon).", "search by a learned potential (OrbMol-v2) plus a model of solvation, 2 runs (3 to 6 atoms): 10 to 14 s each on 4 vCPUs (AMD EPYC).", "def2-TZVPD single points in PySCF, in four functionals in SMD water, and in ωB97M-V also in C-PCM and a vacuum, 5 runs (3 to 15 atoms): 18 to 378 s each on 4 vCPUs (AMD EPYC)."]}